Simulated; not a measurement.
{"formula": "In2Sn3S7", "space_group": "P2_1/m", "property": "surface energy and band edges", "of": {"face": "(1 0 1)", "terminations": ["Sn, with S at 0.10 Å beneath it as cut", "Sn, with S at 0.11 Å beneath it as cut"]}, "method": {"name": "r²SCAN on a slab, with HSE06 for the band edges that are marked so", "program": "dft", "known_error": "In our tests on ten faces, ionisation energies were on average 0.4 eV off in HSE06 and 0.8 in r²SCAN, and up to 1.1 and 1.7 too low (MgO), and seven faces' affinities 0.3 and 0.4 eV off on average, and up to 0.9 and 1.2; the surface energy is untested."}, "notes": ["The slab's two sides differ, so its energy and stress are their means, and any pair of numbers is in the order of the terminations.", "The slab is bare and stoichiometric. A learned potential (PET-OMat) chose its cut and starting positions, from which r²SCAN relaxed it, with its middle held. A reconstruction may have been missed.", "The values leave out spin–orbit coupling."], "caution": "Some of these results are doubtful; see the notes after them.", "structure": {"cell": {"a": 11.529, "b": 3.791, "c": 13.237, "beta": 105.67}, "sites": [["In", "2e", 0.0193, 0.25, 0.1247], ["In", "2e", 0.9717, 0.25, 0.6095], ["Sn", "2e", 0.302, 0.25, -0.0152], ["Sn", "2e", 0.3414, 0.25, 0.7202], ["Sn", "2e", 0.3894, 0.25, 0.389], ["S", "2e", 0.1053, 0.25, 0.8191], ["S", "2e", 0.1555, 0.25, 0.3275], ["S", "2e", 0.5892, 0.25, 0.734], ["S", "2e", 0.6037, 0.25, 0.1266], ["S", "2e", 0.6195, 0.25, 0.475], ["S", "2e", 0.8603, 0.25, 0.9394], ["S", "2e", 0.8833, 0.25, 0.4104]], "relaxed_in": "r²SCAN", "starting_structure": "a calculated one from the Materials Project", "slab": {"atoms": 72, "thickness_A": 22.3, "surface_cell": {"a": 3.79, "b": 19.76, "gamma": 90.0}}}, "values": {"mean_surface_energy_J_per_m2": 0.19, "ionisation_energy_eV": [5.73, 5.75], "electron_affinity_eV": [5.04, 5.06], "ionisation_energy_hse06_eV": [5.94, 5.95], "electron_affinity_hse06_eV": [4.92, 4.93], "mean_tensile_surface_stress_averaged_over_directions_N_per_m": 0.3, "outer_atoms_move_out_from_slab_middle_A": [{"Sn": 0.33}, {"Sn": 0.16}]}, "ground_state": {"method": "r²SCAN", "program": "dft", "energy_above_hull_meV_per_atom": 41, "magnetic_order": "none"}, "notes_on_the_results": {"notes": ["Relaxing moves S atoms by up to 2.1 Å, so the values are of a face that has rearranged, and may no longer end as it was cut.", "The cut breaks 5.3 Sn–S (2.59 to 2.70 Å) and 2.7 In–S (2.64 Å) bonds per nm², besides 13.3 Sn–S (3.30 to 3.33 Å) contacts, for the two new faces together.", "The remaining notes are on the crystal's structure and ground state.", "At its size, the gap in r²SCAN is typically 20 to 40% too narrow, by our tests, and can be under half the real one."]}, "run_times": {"this_property": ["The learned potential PET-OMat, first guess at the structure, which DFT may not use (24 atoms): 7 s on 4 vCPUs (AMD EPYC).", "The learned potential PET-OMat, screening and relaxations of candidate slabs, 3 runs (at most 128 atoms): from 81 s (1 face) to 6.7 min (12 faces) on 16 vCPUs (AMD EPYC), summing to 13 min.", "r²SCAN relaxation in a fixed cell, 6 runs (cell with vacuum): from 34 s (24 atoms, 12 k-points, 9 steps) to 3.1 min (120 atoms, 6 k-points, 7 steps) on 16 vCPUs (AMD EPYC), summing to 10 min.", "r²SCAN single point, 12 runs: from 9 s (24 atoms, 10 k-points, cell with vacuum) to 98 s (120 atoms, 8 k-points, cell with vacuum) on 16 vCPUs (AMD EPYC), summing to 7.0 min.", "r²SCAN single point with band energies, 4 runs: from 14 s (24 atoms, 42 k-points, bands at 1 k-point) to 4.2 min (120 atoms, 8 k-points, bands at 15 k-points, cell with vacuum) on 16 vCPUs (AMD EPYC), summing to 7.8 min.", "r²SCAN single point with band energies (24 atoms, 36 k-points, bands at 1 k-point): 23 s on 4 vCPUs (AMD EPYC).", "HSE06 single point with band energies (24 atoms, 36 k-points, bands at 3 k-points): 42 s on 32 vCPUs (AMD EPYC).", "HSE06 single point, 3 runs (cell with vacuum): from 48 s (24 atoms, 10 k-points) to 4.9 min (72 atoms, 5 k-points) on 16 vCPUs (AMD EPYC), summing to 7.3 min.", "Together these used 12 vCPU-hours.", "These runs were for 3 cuts of its faces together."]}}